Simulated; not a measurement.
{"formula": "Cd4SeS3", "space_group": "Pmn2_1", "property": "point defect", "of": {"defect": "S on Se's site"}, "method": {"name": "DD-RSH-CAM supercell at one k-point, with the atoms held where r²SCAN+rVV10 left them after a search in PBEsol, and corrected for its size", "program": "VASP 6.6.1, with our DFT code for the band gap and the permittivities, and pydefect 0.10.1 for the correction"}, "notes": ["Charges from +2 to −2 were calculated, in a supercell of 48 atoms whose images lie 9.9 Å apart. There, at one mean-value k-point, away from Γ, VASP relaxed 17 defect structures with PBEsol, and then, with r²SCAN+rVV10, the best at each charge that the defect held. A relaxation stops, often at its first step in the second functional, once it is predicted to gain under 4 meV more in the first or 8 meV in the second, and that gain is counted. One that runs out of steps may have up to 50 meV left. The size correction (after Kumagai and Oba) uses a static permittivity of 8.8 to 9.4 by axis.", "An electron that might trap itself beside it wasn't sought. Only the nearest neighbours are listed, so longer bonds may be left out.", "The remaining notes are on the crystal's structure and ground state.", "The gap in r²SCAN+rVV10 is typically 20 to 30% too narrow, by our tests."], "caution": "Some of these results are doubtful; see the notes after them.", "values": {"host_band_gap_eV": 2.61, "stable_charges": [2, 0], "further_charges_may_be_stable": true, "transition_levels": [{"charges": "+2/0", "above_valence_band_eV": 0.08, "below_conduction_band_eV": 2.53}]}, "structure": {"cell": {"a": 8.371, "b": 7.25, "c": 6.812}, "sites": [["Cd", "2a", 0, 0.163, 0], ["Cd", "2a", 0, 0.8217, 0.4838], ["Cd", "4b", 0.2439, 0.6624, 0.9828], ["Se", "2a", 0, 0.1649, 0.6116], ["S", "2a", 0, 0.8295, 0.1113], ["S", "4b", 0.2491, 0.3342, 0.1104]], "relaxed_in": "r²SCAN+rVV10", "starting_structure": "a calculated one from the Alexandria database"}, "ground_state": {"method": "r²SCAN+rVV10", "program": "our DFT code", "energy_above_hull_meV_per_atom": 2, "magnetic_order": "none"}, "notes_on_the_results": {"notes": ["VASP then ran DD-RSH-CAM on two of the defect's structures and on the perfect cell, with the atoms held. Those are the states that were stable in r²SCAN or might become so, and the hybrid hasn't tested any other charge. The valence-band top is the perfect cell's highest level, moved by r²SCAN's step from its k-point to the true top, and the gap of 2.6 eV is DD-RSH-CAM's by our DFT code. DD-RSH-CAM's share of exact exchange falls from 100% at short range to 18% at long range, which is the inverse of the crystal's electronic permittivity, and is half way between at 0.4 Å.", "As the Fermi level rises through the gap, the defect's charge goes from +2 to 0. (+2/0) lies 0.08 eV above the valence-band top and 2.53 eV below the conduction-band bottom. It takes more than one electron at once, and there the charge +1 lies at most 0.08 eV higher (which is what a free hole adds to the charge of 0), so the size of any negative U isn't known. No negative state was found to be stable in the gap.", "Counting from the valence-band top, the study from r²SCAN+rVV10's energies, in HSE06's gap of 2.0 eV, has no level in the gap.", "At a charge of 0, it has 4 Cd at 2.55 Å, where Se had 4 Cd at 2.64 Å. At a charge of +2, it has 4 Cd at 2.43 to 2.57 Å, where Se had 4 Cd at 2.64 Å, and 2 S atoms have moved 1.0 to 1.1 Å off their sites, and two S have formed a bond of 2.13 Å.", "That near the valence-band top, and at so high a charge, (+2/0) may not lie in the gap at all, given the error of the correction for the cell's size."], "on_the_method": {"known_error": "This sort of defect wasn't checked systematically, but donors' levels deeper than 0.1 eV were 0.4 eV from measured ones on average, and anion vacancies' 0.2 eV."}}, "run_times": {"this_property": ["Our DFT code, r²SCAN DFPT permittivity and Born charges with their ground state (16 atoms, 72 k-points, further k-points of its own for the field's response): 4.4 min on 16 vCPUs (Intel Xeon).", "Our DFT code, RPA@r²SCAN dielectric matrix at one q-point with its ground state (16 atoms, 2 k-points, 1,725 empty bands, 150 eV screening cutoff): 61 s on 16 vCPUs (AMD EPYC).", "Our DFT code, DD-RSH-CAM single point (16 atoms, 32 k-points): 6.2 min on 16 vCPUs (Intel Xeon).", "Our DFT code, r²SCAN single point, 2 runs (16 atoms): 15 s (24 k-points) and 40 s (96 k-points) on 4 vCPUs (AMD EPYC).", "Our DFT code, r²SCAN single point with band energies (16 atoms, 24 k-points, bands at 72 k-points): 18 s on 16 vCPUs (AMD EPYC).", "Our DFT code, r²SCAN single point with band energies (16 atoms, 24 k-points, bands at 5 k-points): 21 s on 4 vCPUs (AMD EPYC).", "Our DFT code, HSE06 single point (16 atoms, 36 k-points): 2.8 min on 16 vCPUs (AMD EPYC).", "Our DFT code, r²SCAN single point with band energies (16 atoms, 54 k-points, bands at 4 k-points): 33 s on 4 vCPUs (Intel Xeon Platinum 8259CL).", "Our DFT code, r²SCAN DFPT Γ-point phonons, permittivity and Born charges with their ground state (16 atoms, 36 k-points, 100-point k-mesh for the density and further k-points of its own for the field's response): 7.2 min on 4 vCPUs (Intel Xeon 6975P-C).", "pydefect, finite-size charge corrections, 15 runs: 2 to 3 s each on 4 vCPUs, summing to 33 s.", "Its runs, timed or not, include those on the perfect crystal, and the semilocal search for the defect's structures."]}}